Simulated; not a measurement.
{"formula": "CaCuO2", "space_group": "P4/mmm", "property": "relaxed structure and formation energy", "method": {"name": "r²SCAN", "program": "dft", "known_error": "On oxides and halides in our tests, it missed measured formation enthalpies by 0.07 eV per atom and volumes by 1% on average. Its competing phases and elements may have used one too. Put on one zero, their energies agreed within 0.13 meV per atom in nine of ten, but about one magnetic run in fifty ended in another state."}, "notes": ["A learned potential took the relaxation's first steps, and DFT finished it. No distortion of lower symmetry was looked for, except any that an order of spins or orbitals brings, so the crystal may be unstable against one.", "The hull is built from a list of measured and predicted phases of these elements, in the same method. Most of those were relaxed by a learned potential and then loosely by DFT, which in a few left the potential's cell as it was.", "In our tests the cohesive energies of 22 transition metals missed by 0.4 eV per atom on average, and a compound carries its elements' errors in proportion.", "The formation energy is relative to fcc Ca, fcc Cu and O₂ molecules.", "A non-collinear magnetic order, of which none was calculated, may be lower.", "Its gap is called direct or indirect in the zone of the magnetic cell, which is twice as large as the crystal's primitive cell and folds its bands.", "r²SCAN can choose the wrong magnetic order, or give one to a crystal that really has none."], "caution": "Some of these results are doubtful; see the notes after them.", "structure": {"cell": {"a": 3.837, "c": 3.162}, "sites": [["Ca", "1a", 0, 0, 0], ["Cu", "1d", 0.5, 0.5, 0.5], ["O", "2e", 0, 0.5, 0.5]], "relaxed_in": "r²SCAN", "before_relaxation": {"source": "a calculated one from the Materials Project", "space_group": "P4/mmm", "cell": {"a": 3.838, "c": 3.165}, "sites": [["Ca", "1a", 0, 0, 0], ["Cu", "1d", 0.5, 0.5, 0.5], ["O", "2e", 0, 0.5, 0.5]]}}, "values": {"formation_energy_eV_per_atom": -2.004, "energy_above_hull_meV_per_atom": 8, "cohesive_energy_eV_per_atom": 4.92, "band_gap_eV": 0.2, "gap_is_direct": false, "least_direct_gap_eV": 1.02, "density_g_per_cm3": 4.84, "volume_Å3_per_atom": 11.64, "magnetic_order": "antiferromagnetic", "kind_of_order_is_decided_in_this_method": true, "net_moment_μB_per_formula_unit": 0.0, "dimensions_of_bonding": 3, "is_polar": false, "nearest_neighbours_Å": {"Cu–O": 1.92, "Ca–O": 2.49}, "neighbours": {"Ca": "8 O at 2.49 Å [CaO₈ cube]", "Cu": "4 O at 1.92 Å [CuO₄ square]", "O": "2 Cu at 1.92 Å (180° apart) and 4 Ca at 2.49 Å"}, "shortest_distances_of_other_pairs_Å": {"Ca–Cu": 3.14, "Ca–Ca": 3.16, "Cu–Cu": 3.16}, "lowest_mixture_of_other_formulas": [{"formula": "Ca2CuO3", "space_group": "Immm", "share_of_atoms": 0.6, "formation_energy_eV_per_atom": -2.418, "structure_is_from": "the Materials Project"}, {"formula": "CaCu3O4", "space_group": "Pm-3n", "share_of_atoms": 0.4, "formation_energy_eV_per_atom": -1.402, "structure_is_from": "the Materials Project"}], "energy_above_that_mixture_meV_per_atom": 8}, "measured": ["The measured magnetic order is antiferromagnetic (quoted by Martinelli et al., arXiv:2110.06666, 2021).", "The measured highest infrared-active phonon that isn't an LO mode is 573 cm⁻¹, at 300 K, by infrared reflectivity, on a film (Dore et al., arXiv:cond-mat/9702235, 1997).", "A real order can be non-collinear, or repeat over a longer distance than any of the few arrangements that are calculated.", "Measured: band gap 1.5 eV."], "notes_on_the_results": {"notes": ["Through its 8 O, Ca shares faces with 2 Ca, edges with 4 Ca and 8 Cu, and corners with 8 Ca. Through its 4 O, Cu shares edges with 8 Ca, and corners with 4 Cu (Cu–O–Cu 180°).", "Learned potentials relaxed some other structures of this formula and put them higher, and DFT didn't calculate them, so one may still be lower. The nearest are in space groups Cmcm and Cmmm, and are estimated to lie about 20 and 55 meV per atom higher.", "The relaxed crystal is itself among the listed phases, one from the Materials Project, and the Materials Project or the COD lists a sample in its space group.", "Without a U, the gap in r²SCAN of a compound with moments on an open d shell can be several times too narrow."]}, "run_times": {"relaxation_and_ground_state": ["r²SCAN single point, 13 runs: from 4 s (4 atoms, 588 k-points, light settings) to 16 s (16 atoms, 256 k-points, spin-polarised) on 4 vCPUs (AMD EPYC), summing to 1.7 min.", "r²SCAN relaxation, 4 runs (4 atoms, 768 k-points, spin-polarised, 5 steps): 10 to 12 s each on 4 vCPUs (AMD EPYC), summing to 44 s.", "r²SCAN relaxation, 3 runs (5 steps): from 7 s (8 atoms, 8×8×8 k-mesh, spin-polarised) to 13 s (16 atoms, 256 k-points, spin-polarised) on 16 vCPUs (AMD EPYC), summing to 29 s.", "r²SCAN single point with band energies (8 atoms, 8×8×8 k-mesh, bands at 145 k-points, spin-polarised): 9 s on 16 vCPUs (AMD EPYC).", "r²SCAN single point with band energies (8 atoms, 8×8×8 k-mesh, bands at 39 k-points, spin-polarised): 12 s on 4 vCPUs (AMD EPYC).", "Together these used 21 vCPU-minutes."]}}